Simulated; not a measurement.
{"formula": "AgNb2Te4", "space_group": "Pm", "property": "plasma frequency and Fermi velocity", "method": {"name": "r²SCAN+rVV10", "program": "The DFT code and BoltzTraP2 26.3.1", "known_error": "In our tests on 28 metals, its plasma frequencies missed the measured ones by 13% in the median and were mostly too high, most of all in the magnets Fe and FeSn, at 1.7 and 2.6 times the measured."}, "notes": ["BoltzTraP2 interpolated the bands from 834 irreducible k-points. The sums over the Fermi surface are at 300 K, without spin–orbit coupling. The plasma frequency is Drude's, unscreened. All electrons are taken to have one mean free path λ, which isn't calculated. Correlations that make electrons heavier are left out."], "values": {"plasma_frequency_eV": 1.88, "rms_fermi_velocity_1e5_m_per_s": 2.86, "resistivity_times_mean_free_path_1e-16_ohm_m2": 42.0, "lowest_plasma_frequency_eV": 1.2, "highest_plasma_frequency_eV": 2.54, "resistivity_times_mean_free_path_along_best_axis_1e-16_ohm_m2": 24.9, "resistivity_times_mean_free_path_along_worst_axis_1e-16_ohm_m2": 92.7}, "structure": {"cell": {"a": 6.735, "b": 3.599, "c": 7.822, "beta": 107.11}, "sites": [["Ag", "1a", 0, 0, 0], ["Nb", "1a", 0.2595, 0, 0.4575], ["Nb", "1b", 0.6177, 0.5, 0.4408], ["Te", "1a", 0.4358, 0, 0.1713], ["Te", "1a", 0.9343, 0, 0.643], ["Te", "1b", 0.4554, 0.5, 0.726], ["Te", "1b", 0.9385, 0.5, 0.2591]], "relaxed_in": "r²SCAN+rVV10", "starting_structure": "a calculated one, made by putting other elements into a structure from the Materials Project or the Crystallography Open Database and relaxing it with the learned potential PET-OMat"}, "ground_state": {"method": "r²SCAN+rVV10", "program": "dft", "energy_above_hull_meV_per_atom": 21, "magnetic_order": "none"}, "notes_on_the_results": {"notes": ["The plasma frequency is 2.54 eV along b, 1.64 at 4° from a and 1.20 at 4° from the normal to the ab plane, with a root mean square of 1.88. On their own k-mesh, these sums have 0.43 states per eV and atom at the Fermi level.", "The resistivity times λ is 24.9 × 10⁻¹⁶ Ω m² along b, 48.6 at 6° from a and 92.7 at 6° from the normal to the ab plane, with a harmonic mean of 42.0."]}, "run_times": {"this_property": ["r²SCAN+rVV10 single point with band energies, 5 runs (7 atoms, 240 k-points): from 11 s (bands at 113 k-points) to 29 s (bands at 834 k-points) on 16 vCPUs (AMD EPYC), summing to 91 s.", "BoltzTraP2, band interpolation and Boltzmann transport, 3 runs (7 atoms, 5 bands): from 3 s (113 irreducible k-points) to 4 s (834 irreducible k-points) on 4 vCPUs (AMD EPYC), summing to 10 s.", "Together these used 25 vCPU-minutes."]}}